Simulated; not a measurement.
{"formula": "BaSrCaMgSi2O8", "space_group": "P3m1", "property": "Seebeck coefficient against doping and temperature", "of": {"carriers": "electrons"}, "method": {"name": "Boltzmann equation at a constant relaxation time, on HSE06's bands with spin–orbit coupling, as our own script fitted them to its levels and r²SCAN's", "program": "The DFT code and BoltzTraP2 26.3.1", "known_error": "In our only tests with gaps over 1 eV in r²SCAN, on three oxides and TiCoSb, whose gaps reach 2.2 eV, it fell short of all 14 measured coefficients, typically by a third."}, "notes": ["BoltzTraP2 interpolated the bands from 149 k-points that symmetry leaves distinct, and misses further points near the edges by about 2 meV.", "Each mass is that of one parabolic band with as many electrons and the same conductivity or Seebeck coefficient.", "The values without an axis are for grains of all orientations side by side.", "While one sign of carrier conducts, the coefficient depends on how the relaxation time changes with energy, and not on its length. The second set of values has scattering in proportion to the density of states, which in doped crystals missed measurements by more, nearly always falling short, and sometimes had the wrong sign.", "Doping only moves the Fermi level in the static crystal's bands, which is crude at 10²¹ per cm³. Phonon drag and polarons are left out, and whether the crystal can be so doped or so heated isn't calculated.", "The remaining notes are on the crystal's structure and ground state.", "The gap in r²SCAN is typically 20 to 30% too narrow, by our tests."], "caution": "Some of these results are doubtful; see the notes after them.", "values": {"net_doping_per_cm3": [1e+18, 1e+19, 1e+20, 1e+21], "seebeck_coefficient_microvolt_per_K": {"300 K": [-384, -194, -60, null], "600 K": [-475, -281, -119, null], "900 K": [-534, -338, -162, null]}, "seebeck_coefficient_with_scattering_by_density_of_states_microvolt_per_K": {"300 K": [-335, -153, -33, null], "600 K": [-425, -232, -86, null], "900 K": [-485, -290, -128, null]}, "seebeck_coefficient_by_axis_microvolt_per_K": {"a": {"300 K": [-384, -194, -60, null], "600 K": [-475, -281, -119, null], "900 K": [-534, -338, -161, null]}, "c": {"300 K": [-383, -194, -60, null], "600 K": [-475, -280, -120, null], "900 K": [-535, -339, -163, null]}}, "conductivity_over_relaxation_time_1e18_per_ohm_m_s": {"300 K": [0.066, 0.65, 5.9, null], "600 K": [0.064, 0.63, 6.1, null], "900 K": [0.063, 0.63, 6.2, null]}, "conductivity_over_relaxation_time_by_axis_1e18_per_ohm_m_s": {"a": {"300 K": [0.071, 0.71, 6.5, null], "600 K": [0.069, 0.69, 6.6, null], "900 K": [0.068, 0.68, 6.8, null]}, "c": {"300 K": [0.055, 0.54, 4.8, null], "600 K": [0.052, 0.52, 5.0, null], "900 K": [0.052, 0.52, 5.2, null]}}, "fermi_level_above_the_conduction_band_bottom_eV": {"300 K": [-0.05, 0.02, 0.17, null], "600 K": [-0.15, -0.03, 0.16, null], "900 K": [-0.28, -0.1, 0.14, null]}, "conductivity_mass_in_electron_masses": {"300 K": [0.43, 0.43, 0.48, null], "600 K": [0.44, 0.45, 0.46, null], "900 K": [0.45, 0.45, 0.45, null]}, "seebeck_mass_in_electron_masses": {"300 K": [0.42, 0.42, 0.44, null], "600 K": [0.43, 0.44, 0.48, null], "900 K": [0.46, 0.46, 0.49, null]}, "highest_power_factor_over_relaxation_time_1e10_W_per_m_K2_s": {"300 K": 3.0, "600 K": 9.8, "900 K": 18}, "doping_at_that_power_factor_per_cm3": {"300 K": 2e+20, "600 K": 2e+20, "900 K": 2e+20}, "seebeck_coefficient_at_that_power_factor_microvolt_per_K": {"300 K": -45, "600 K": -85, "900 K": -118}, "with_a_coefficient_of_at_least_100_microvolt_per_K": {"highest_power_factor_over_relaxation_time_1e10_W_per_m_K2_s": {"300 K": 2.7, "600 K": 9.3}, "doping_at_that_power_factor_per_cm3": {"300 K": 2e+19, "600 K": 2e+20}, "seebeck_coefficient_at_that_power_factor_microvolt_per_K": {"300 K": -138, "600 K": -100}}, "gap_of_these_bands_eV": 6.64}, "structure": {"cell": {"a": 5.463, "c": 6.908}, "sites": [["Ba", "1a", 0, 0, 0], ["Sr", "1b", "1/3", "2/3", 0.3441], ["Ca", "1c", "2/3", "1/3", 0.6645], ["Mg", "1a", 0, 0, 0.5009], ["Si", "1b", "1/3", "2/3", 0.7739], ["Si", "1c", "2/3", "1/3", 0.2262], ["O", "1b", "1/3", "2/3", 0.0046], ["O", "1c", "2/3", "1/3", 0.9923], ["O", "3d", 0.1747, 0.8253, 0.6783], ["O", "3d", 0.8247, 0.1753, 0.3231]], "relaxed_in": "r²SCAN", "starting_structure": "a calculated one from the Materials Project"}, "ground_state": {"method": "r²SCAN", "program": "dft", "energy_above_hull_meV_per_atom": 14, "magnetic_order": "none"}, "notes_on_the_results": {"notes": ["The bands are r²SCAN's, corrected by a fit to HSE06's own levels at 53 k-points. Near the edges the fit misses a point that is left out of it by about 8 meV, on average.", "The bands have a gap of 6.64 eV, against a gap of 5.73 eV in r²SCAN with spin–orbit coupling.", "Within 0.3 eV of their bottom, the conduction bands have minima at Γ (one valley).", "A null Seebeck coefficient at one doping is where the Fermi level would lie over 0.5 eV beyond the gap, which wasn't calculated.", "The highest power factor is sought among the dopings of 10¹⁷ to 10²¹ per cm³ that give the coefficient the carriers' own sign, and leave the Fermi level within 0.5 eV of the gap. At 300 and 600 K its coefficient is under 100 μV/K in size, so the carriers' own conduction of heat would leave a poor thermoelectric."]}, "run_times": {"this_property": ["r²SCAN+SOC single point with band energies, 5 runs (14 atoms, 72 k-points): from 11 s (bands at 6 k-points) to 48 s (bands at 113 k-points) on 16 vCPUs, summing to 1.9 min.", "Gaussian-process model of a hybrid's correction to the bands, 3 runs: 1 to 2 s each on 4 vCPUs (AMD EPYC), summing to 5 s.", "HSE06+SOC single point with band energies, 2 runs (14 atoms, 18 k-points, light settings): 6.4 min (bands at 27 k-points) and 6.7 min (bands at 20 k-points) on 16 vCPUs (Intel Xeon).", "BoltzTraP2, band interpolation and Boltzmann transport (14 atoms, 24 bands, 149 irreducible k-points): 7 s on 4 vCPUs (AMD EPYC).", "BoltzTraP2, band interpolation and search for valleys (14 atoms, 24 bands, 149 irreducible k-points): 3 s on 4 vCPUs (AMD EPYC).", "Together these used 4.0 vCPU-hours."]}}